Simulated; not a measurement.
{"step": "Si–H + H on an anion → bare Si + H₂, in a cell of charge +1", "site": "a dangling bond on Si, backed by two Si and one O", "place": "0.7 Å into the Si from interface 2, Si(001) under SiO₂", "stack": "SiO₂ on Si(001) (model 3)", "series": ["H that takes the H off one passivated site (at H111, a dangling bond on Si, backed by two Si and one O) in a stack of SiO₂ on Si(001) (model 3), by that H", "the step X–H + H on an anion → bare X + H₂, in a cell of charge +1 (X is the site's own atom), at the dangling bonds in a stack of SiO₂ on Si(001) (model 3)", "X–H + H on an anion → bare X + H₂, in a cell of charge +1 (X is the site's own atom), at the dangling bond that H111 leaves in a stack of SiO₂ on Si(001) (model 3), and in stacks of the same bonding, by the channel's share of Ge"], "model": "The clean cell has 208 atoms and is 10.9 × 10.9 Å in the plane. It repeats 18 Å of Si and 12 Å of amorphous SiO₂, with no vacuum. In the plane the Si has r²SCAN's lattice constant (a = 5.444 Å). The film is one small, fully bonded network of about 2.2 g/cm³, which stands in for the glass. The channel's atoms with one, two and three bonds to O number 2, 5 and 2 at interface 1, and 2, 5 and 0 at interface 2. The cell is one of 48 networks that were annealed by switching bonds under a model of springs, with six H atoms on chosen sorts of site. The learned potential PET-MAD relaxed the lowest, and r²SCAN chose among eight for a low energy, a clean gap, a small field in the channel and a usual density. The cell was aged until 47 anneals and pushes with PET-MAD proposed nothing that r²SCAN put 0.01 eV lower. r²SCAN then relaxed its atoms and its period. A real interface has many local structures, and this is only one. The disorder of so small a cell leaves a built-in field of about 0.5 V/nm in the film, in HSE06, which shifts its levels with depth.", "method": "Plane-wave PAW DFT in our DFT code, with waves that fade out about a cutoff of 510 eV and end at 561, the one k-point (¼, ¼, ¼) and 0.01 eV of Gaussian smearing. A model of springs sketched routes for this step, with its possible partners and the sides from which they meet. A learned potential followed those, and proposed 4 routes. The meta-GGA r²SCAN took a single point at each one's top, and relaxed the ends of the lowest 3, with all atoms free in a fixed lattice. It ran a climbing-image nudged elastic band of five inner images on 1 of them. The screened hybrid HSE06 then relaxed that route's ends and band again. The values in the double range-separated hybrid HISS are single points on HSE06's structures. A charge's periodic images are removed by this study's own solution of Komsa and Pasquarello's model for layered dielectrics. A band edge is the bulk's in the same functional, lined up by the potential in its layer. Every functional's start, top and end were solved with a search for lower electronic states. This is one step at one site of one model, and another mechanism can be lower. The energies have no vibrations, tunnelling or temperature.", "known_errors": "Against 10 measured activation energies of H₂'s reaction with dangling bonds and of the H's loss, with zero-point terms, HSE06 was 0.35 eV off on average (16% of their size). That missed our marks, but beat predicting no change between like cases. The others' mean misses were: HISS 0.36 eV (17%), r²SCAN 0.39 eV (18%). At the Si and Ge of a channel, its barriers counted from H₂ in the gas were on average 0.33 eV too low (21%), and its energies to free an H atom 0.48 eV too high (18%). Some of the measured barriers count from H₂ dissolved in the oxide, which could move that first error by 0.1 eV (6%) either way. Those are all in Si, SiGe, SiC or SiO₂, and no other material's, passivant's or step's energy was checked. This stack's HSE06 barrier for holes from Si into amorphous SiO₂, as a mean over its interfaces, is 0.69 eV (15%) under the median of 4 laboratories' measurements. This stack's HSE06 barrier for electrons from the valence edge of Si into amorphous SiO₂, as a mean over its interfaces, is 0.55 eV (13%) under the median of 2 laboratories' measurements. In 162 cases drawn at random, a wider search from another seed found a top over 0.1 eV lower in r²SCAN for 11, by up to 1.05 eV (65% of its barrier). In 124 cases, VASP's r²SCAN barrier on the same structures differed by 0.01 eV on average (0.9%). A site alone was relaxed once from the clean stack's structure, with no search for lower forms. ", "notes": ["In HSE06 and r²SCAN the end's H₂ is stretched, so it is bound to the site and not free."], "conventions": "The reaction energy is the end's less the start's. Each is this route's own local minimum, with the reactants or the products side by side, and their lowest form can lie well under it. Atoms keep their numbers in the clean stack, but for added ones and the site's own H, which follow those, and z runs across the layers. Each near atom is given in one periodic image, so a bond may cross the cell's edge. An IAO charge is an atom's charge in our DFT code's intrinsic atomic orbitals. This thin cell's gap is wider than the bulk's, so it can hold a carrier on atoms that it would leave in a thick layer.", "bonds_in_HSE06": {"broken": ["Si1–H209", "O187–H210"], "formed": ["H209–H210"]}, "barrier_eV": {"HSE06": 0.21, "HISS": 0.27, "r²SCAN": 0.15}, "reverse_barrier_eV": {"HSE06": 0.06, "HISS": 0.08, "r²SCAN": 0.06}, "reaction_energy_eV": {"HSE06": 0.15, "HISS": 0.19, "r²SCAN": 0.09}, "eV over the neutral dangling bond alone, H₂ in the gas and a hole at the valence edge of Si": {"start": {"HSE06": -0.25, "HISS": -0.46, "r²SCAN": 0.09}, "top": {"HSE06": -0.04, "HISS": -0.19, "r²SCAN": 0.24}, "end": {"HSE06": -0.09, "HISS": -0.27, "r²SCAN": 0.18}}, "agreement_of_the_functionals": {"spread_of_the_barrier": "0.12 eV, or 57% of HSE06's barrier", "all_give_the_reaction_energy_one_sign": true}, "paths": {"HSE06": {"distance_along_it_angstrom": [0.0, 0.26, 0.56, 0.84, 1.03, 1.22, 1.41], "uncorrected_energy_eV": [0.0, 0.01, 0.09, 0.23, 0.2, 0.18, 0.18], "lengths_angstrom": {"Si1–H209": [1.51, 1.51, 1.54, 1.65, 1.73, 1.8, 1.85], "O187–H210": [1.02, 1.02, 1.09, 1.39, 1.58, 1.72, 1.78], "H209–H210": [1.21, 1.19, 1.09, 0.87, 0.81, 0.79, 0.79]}}, "r²SCAN": {"distance_along_it_angstrom": [0.0, 0.28, 0.53, 0.8, 0.92, 1.27, 1.51], "uncorrected_energy_eV": [0.0, 0.01, 0.07, 0.16, 0.15, 0.12, 0.11], "lengths_angstrom": {"Si1–H209": [1.51, 1.52, 1.55, 1.65, 1.7, 1.84, 1.93], "O187–H210": [1.03, 1.04, 1.11, 1.4, 1.52, 1.76, 1.85], "H209–H210": [1.19, 1.16, 1.06, 0.87, 0.83, 0.79, 0.78]}}}, "hydrogen's_vibrations_in_r²SCAN": {"moving_atoms_with_all_others_held": ["H209", "H210"], "harmonic_modes_per_cm": {"start": [633, 695, 1094, 1285, 2021, 2459], "top": ["206i", 532, 765, 1120, 1580, 2568], "end": [254, 451, 523, 806, 886, 3856]}, "zero_point_energy_to_add_eV": {"barrier": {"H": -0.1, "D": -0.071}, "reverse_barrier": {"H": -0.013, "D": -0.009}, "reaction_energy": {"H": -0.087, "D": -0.062}}}, "rates": {"about": "Estimates as (kT/h) exp(−barrier/kT), with any zero-point term above, and with no entropy or tunnelling. They are for atoms that already lie as at that end, so the supply of a reactant isn't in them. A barrier under 0.15 eV has none, nor has a path with no top between its ends, or an end that is held or that lies over a dip. The isotope ratio is from the harmonic partition functions of the modes above. An error of 0.1 eV is a factor of 18 at 125 °C, and of 6 at 400 °C.", "forward at 125 °C": {"log10_per_second": {"HISS": 10.8}, "rate_over_that_with_D_for_every_moving_H": 2.4}, "forward at 400 °C": {"log10_per_second": {"HISS": 11.9}, "rate_over_that_with_D_for_every_moving_H": 1.8}}, "electrons_in_HSE06": {"gap of Si, eV": 1.13, "start": {"iao_charges": {"H209": -0.17, "H210": 0.37, "Si1": 0.72, "O187": -0.76}}, "top": {"iao_charges": {"H209": -0.05, "H210": 0.23, "Si1": 0.8, "O187": -0.86}}, "end": {"iao_charges": {"H209": 0.05, "H210": 0.11, "Si1": 0.84, "O187": -0.92}, "localised orbitals over the valence edge of Si": [{"eV": 1.3, "spin": "both", "filling": 0.0, "largest_shares": {"Si1": 0.16, "Si19": 0.05, "Si10": 0.04, "Si28": 0.03}}]}}, "ends_in_HSE06": {"start": [{"atom": "H209", "bonds_angstrom": {"Si1": 1.507}}, {"atom": "H210", "bonds_angstrom": {"O187": 1.017}}, {"atom": "Si1", "bonds_angstrom": {"H209": 1.507, "O154": 1.621, "Si9": 2.322, "Si10": 2.34}, "bond_angles_degrees": [96.4, 100.9, 108.0, 112.2, 117.9, 121.2]}, {"atom": "O187", "bonds_angstrom": {"H210": 1.017, "Si133": 1.722, "Si2": 1.805}, "bond_angles_degrees": [110.0, 113.2, 135.0]}], "end": [{"atom": "H209", "bonds_angstrom": {"H210": 0.785}}, {"atom": "H210", "bonds_angstrom": {"H209": 0.785}}, {"atom": "Si1", "bonds_angstrom": {"O154": 1.598, "Si9": 2.317, "Si10": 2.324}, "bond_angles_degrees": [112.1, 117.4, 124.2]}, {"atom": "O187", "bonds_angstrom": {"Si133": 1.641, "Si2": 1.672}, "bond_angles_degrees": [133.4]}]}, "near_atoms_in_HSE06_angstrom": {"start": {"H210": [0.44, 0.07, -0.1], "H209": [-0.74, -0.19, -0.02], "O187": [1.32, 0.48, -0.39], "Si1": [-1.23, -1.28, 0.9], "Si133": [1.61, 0.12, -2.05], "O178": [0.15, -0.06, -2.66], "Si2": [1.97, 1.68, 0.79], "O154": [-1.95, -2.28, -0.15], "Si10": [0.37, -2.51, 2.08], "Si9": [-2.47, 0.11, 2.29], "O202": [2.39, -1.26, -2.18], "O156": [-2.98, 1.78, -0.29], "O207": [-1.34, 2.05, -2.29], "Si12": [0.34, 2.93, 1.96], "Si142": [-0.98, 0.9, -3.35], "O181": [2.38, 1.44, -2.51], "O175": [2.78, 2.64, -0.25], "Si13": [3.21, 0.24, 2.13], "Si139": [-2.41, 2.83, -1.37], "Si129": [-2.85, -2.79, -1.4], "Si6": [-3.94, 1.27, 0.92], "Si120": [3.18, -2.49, -1.43], "Si128": [3.07, 2.78, -1.85], "Si19": [-1.02, -3.85, 3.45]}, "top, those over 0.1 Å from the start": {"H210": [0.0, 0.0, 0.0], "H209": [-0.87, 0.02, 0.09], "Si133": [1.54, 0.12, -1.96], "O178": [0.07, -0.07, -2.59], "Si2": [1.92, 1.61, 0.73], "O154": [-1.86, -2.16, -0.22]}, "end, those over 0.1 Å from the start": {"H210": [-0.38, -0.04, -0.06], "H209": [-1.14, 0.15, 0.0], "Si1": [-1.3, -1.36, 1.05], "Si133": [1.54, 0.13, -1.94], "O178": [0.07, -0.07, -2.57], "Si2": [1.91, 1.59, 0.71], "O154": [-1.9, -2.17, -0.19], "O181": [2.27, 1.45, -2.51]}}, "run_times": ["r²SCAN relaxation in our DFT code (208 atoms): 37 s on 16 vCPUs (AMD EPYC).", "r²SCAN single point with a search for lower states in our DFT code, 5 runs (207 to 209 atoms): 67 to 363 s each on 16 vCPUs (AMD EPYC, Intel Xeon).", "sketches of the reaction's routes from a model of springs: 4 s on 2 vCPUs (AMD EPYC).", "searches for saddles and their ends with a learned potential, and not DFT (209 atoms): 29 s on one shared H100.", "r²SCAN single point in our DFT code, 4 runs (209 atoms): 23 to 64 s each on 16 vCPUs (AMD EPYC 9R45, Intel Xeon).", "r²SCAN relaxation of a reaction's end in our DFT code, 7 runs (207 to 209 atoms): 71 to 212 s each on 16 vCPUs (AMD EPYC, AMD EPYC 9755, Intel Xeon).", "r²SCAN elastic band in our DFT code (209 atoms): 1,089 s on 16 vCPUs (Intel Xeon).", "HSE06 relaxation in our DFT code (208 atoms): 17 s on one H200.", "HSE06 single point with a search for lower states in our DFT code, 2 runs (207 to 208 atoms): 24 to 27 s each on one H200.", "HSE06 relaxation of a reaction's end in our DFT code, 2 runs (209 atoms): 328 to 444 s each on 16 vCPUs (Intel Xeon).", "HSE06 elastic band in our DFT code (209 atoms): 2,552 s on 16 vCPUs (Intel Xeon 6975P-C).", "HSE06 single point with a search for lower states in our DFT code, 3 runs (209 atoms): 1,043 to 1,728 s each on 16 vCPUs (Intel Xeon).", "HSE06 relaxation of a reaction's end in our DFT code (207 atoms): 18 s on one H200.", "HISS single point with a search for lower states in our DFT code, 3 runs (209 atoms): 1,137 to 3,017 s each on 16 vCPUs (Intel Xeon).", "HISS single point with a search for lower states in our DFT code, 2 runs (207 to 208 atoms): 38 to 50 s each on one H200.", "r²SCAN displacements of hydrogen in our DFT code, 3 runs (209 atoms): 262 to 382 s each on 16 vCPUs (AMD EPYC 9755, Intel Xeon)."]}